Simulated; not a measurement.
{"formula": "LaCoGa", "space_group": "P2_1/c", "property": "relaxed structure and formation energy", "method": {"name": "r²SCAN", "program": "dft", "known_error": "On alloys and other crystals with few anions or none in our tests, it missed measured formation enthalpies by 0.05 eV per atom and volumes by 1.5% on average. Its competing phases and elements may have used any of our builds. Put on one zero, their energies agreed within 0.13 meV per atom in nine of ten, but about one magnetic run in fifty ended in another state."}, "notes": ["A learned potential took the relaxation's first steps, and DFT finished it. No distortion of lower symmetry was looked for, except any that an order of spins or orbitals brings, so the crystal may be unstable against one.", "The hull is built from a list of measured and predicted phases of these elements, in the same method. Most of those were relaxed by a learned potential and then loosely by DFT, which in a few left the potential's cell as it was.", "In our tests the cohesive energies of 22 transition metals missed by 0.4 eV per atom on average, and a compound carries its elements' errors in proportion.", "The states at the Fermi level are averaged over about 0.1 eV.", "The formation energy is relative to double hcp La, ferromagnetic fcc Co (lower in r²SCAN than its usual form) and α-Ga.", "r²SCAN puts the magnetic metals Cr, Fe and Co too low in energy beside many of their compounds, so one that has been made can seem unstable, most of all where that element is among its competing phases. In our tests, the formation energies of CoSb, Co₂P, Zr₂Co, HfCo₂, FeGe, FeSi and Cr₃Si lay about 0.1 to 0.2 eV per atom above measured ones, but those of Pt's alloys with Cr or Fe (CrPt₃, FePt, FePt₃ and Fe₃Pt) lay about as far below."], "values": {"formation_energy_eV_per_atom": -0.392, "energy_above_hull_meV_per_atom": 69, "cohesive_energy_eV_per_atom": 4.22, "band_gap_eV": 0.0, "states_at_fermi_level_per_eV_per_atom": 0.62, "unenhanced_sommerfeld_coefficient_mJ_per_K2_per_mol_of_atoms": 1.47, "density_g_per_cm3": 7.16, "volume_Å3_per_atom": 20.68, "magnetic_order": "none", "dimensions_of_bonding": 3, "is_polar": false, "nearest_neighbours_Å": {"Co–Ga": 2.34, "La–Co": 2.47}, "neighbours": {"La": "5 Co (2 at 2.47 to 2.70 and 3 at 3.31 to 3.63 Å, the nearest two 148° apart), 7 Ga at 3.23 to 3.53 Å and 4 La (1 at 3.54, 2 at 3.72 and 1 at 3.93 Å)", "Co": "3 Ga (1 at 2.34, 1 at 2.39 and 1 at 2.41 Å), 3 La (1 at 2.47, 1 at 2.70 and 1 at 3.31 Å) and 1 Co at 2.67 Å", "Ga": "3 Co (1 at 2.34, 1 at 2.39 and 1 at 2.41 Å) and 7 La at 3.23 to 3.53 Å"}, "shortest_distances_of_other_pairs_Å": {"Ga–Ga": 3.61}, "lowest_mixture_of_other_formulas": [{"formula": "LaGa", "space_group": "Cmcm", "share_of_atoms": 0.667, "formation_energy_eV_per_atom": -0.69, "structure_is_from": "the Materials Project"}, {"formula": "Co", "share_of_atoms": 0.333}], "energy_above_that_mixture_meV_per_atom": 69}, "structure": {"cell": {"a": 6.034, "b": 6.19, "c": 8.499, "beta": 128.57}, "sites": [["La", "4e", 0.1808, 0.1402, 0.3988], ["Co", "4e", 0.3433, 0.6288, 0.3398], ["Ga", "4e", 0.3361, 0.6422, 0.6177]], "relaxed_in": "r²SCAN", "before_relaxation": {"source": "a calculated one from the Alexandria database", "space_group": "P2_1/c", "cell": {"a": 6.112, "b": 6.158, "c": 8.528, "beta": 128.42}, "sites": [["La", "4e", 0.187, 0.1413, 0.402], ["Co", "4e", 0.3452, 0.6247, 0.341], ["Ga", "4e", 0.3202, 0.6396, 0.6126]]}}, "notes_on_the_results": {"notes": ["Another structure of this formula, one built by analogy with a form of CeCoGa, in space group C2/m, lies 12 meV per atom below the crystal. That structure has a formation energy of −0.403 eV per atom and 20.0 Å³ per atom, and is listed with 6 atoms in its primitive cell. On its own mesh of k-points, that structure's gap is zero in r²SCAN.", "No lower state came from starting with parallel or opposed spins. The first, coarse run had moments, which died in the relaxation."]}, "run_times": {"relaxation_and_ground_state": ["The learned potential PET-OMat, first guess at the structure, which DFT may not use (12 atoms): 9 s on 4 vCPUs (AMD EPYC).", "r²SCAN single point (12 atoms, 36 k-points, spin-polarised): 30 s on 4 vCPUs (Intel Xeon).", "r²SCAN single point, 11 runs: from 7 s (12 atoms, 200 k-points, light settings) to 39 s (12 atoms, 200 k-points, spin-polarised, light settings) on 16 vCPUs, summing to 2.8 min.", "r²SCAN relaxation, 2 runs (12 atoms, 160 k-points, spin-polarised, 9 steps): 31 to 75 s each on 16 vCPUs.", "r²SCAN single point with band energies (12 atoms, 200 k-points, bands at 272 k-points): 24 s on 16 vCPUs (AMD EPYC).", "Together these used 82 vCPU-minutes."]}}